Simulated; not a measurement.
{"formula": "Ga2Nb3S6", "space_group": "R32", "property": "relaxed structure and formation energy", "method": {"name": "r²SCAN+rVV10", "program": "dft", "known_error": "On layered crystals in our tests, it missed measured formation enthalpies by 0.08 eV per atom and volumes by 1.9% on average. Its competing phases and elements may have used any of our builds. Put on one zero, their energies agreed within 0.13 meV per atom in nine of ten, but about one magnetic run in fifty ended in another state."}, "notes": ["A learned potential took the relaxation's first steps, and DFT finished it. No distortion of lower symmetry was looked for, except any that an order of spins or orbitals brings, so the crystal may be unstable against one.", "The hull is built from a list of measured and predicted phases of these elements, in the same method. Most of those were relaxed by a learned potential and then loosely by DFT, which in a few left the potential's cell as it was.", "In our tests the cohesive energies of 22 transition metals missed by 0.4 eV per atom on average, and a compound carries its elements' errors in proportion.", "The states at the Fermi level are averaged over about 0.1 eV.", "A label such as Nb1 counts that element's sites, in the structure's order.", "The formation energy is relative to α-Ga, bcc Nb and orthorhombic S₈.", "Our list of phases has no other structure of this formula, so none was compared."], "structure": {"cell": {"a": 5.784, "c": 23.372}, "sites": [["Ga", "6c", 0, 0, 0.1431], ["Nb", "3a", 0, 0, 0], ["Nb", "6c", 0, 0, 0.3333], ["S", "18f", 0.0001, 0.3347, 0.0669]], "relaxed_in": "r²SCAN+rVV10", "before_relaxation": {"source": "a calculated one, made by putting other elements into a structure from the Materials Project or the Crystallography Open Database and relaxing it with the learned potential PET-OMat", "space_group": "R32", "cell": {"a": 5.838, "c": 24.253}, "sites": [["Ga", "6c", 0, 0, 0.1381], ["Nb", "3a", 0, 0, 0], ["Nb", "6c", 0, 0, 0.3332], ["S", "18f", 0.0002, 0.3355, 0.0646]]}}, "values": {"formation_energy_eV_per_atom": -1.055, "energy_above_hull_meV_per_atom": 88, "cohesive_energy_eV_per_atom": 5.13, "band_gap_eV": 0.0, "states_at_fermi_level_per_eV_per_atom": 0.26, "unenhanced_sommerfeld_coefficient_mJ_per_K2_per_mol_of_atoms": 0.6, "density_g_per_cm3": 4.49, "volume_Å3_per_atom": 20.52, "magnetic_order": "none", "dimensions_of_bonding": 2, "is_polar": false, "nearest_neighbours_Å": {"Nb–S": 2.48, "Ga–S": 2.63}, "neighbours": {"Ga": "3 S at 2.63 Å [GaS₃ trigonal pyramid]", "Nb1": "6 S at 2.49 Å, 6 Nb at 3.34 Å and 2 Ga at 3.34 Å [NbS₆ trigonal prism]", "Nb2": "6 S at 2.48 Å and 6 Nb at 3.34 Å [NbS₆ trigonal prism]", "S": "3 Nb (2 at 2.48 and 1 at 2.49 Å) and 1 Ga at 2.63 Å"}, "shortest_distances_of_other_pairs_Å": {"Ga–Ga": 3.52}, "lowest_mixture_of_other_formulas": [{"formula": "Nb2S3", "space_group": "P6_322", "share_of_atoms": 0.657, "formation_energy_eV_per_atom": -1.361, "structure_is_from": "our own calculations"}, {"formula": "GaS", "space_group": "P6_3/mmc", "share_of_atoms": 0.303, "formation_energy_eV_per_atom": -0.774, "structure_is_from": "the Materials Project"}, {"formula": "NbGa3", "space_group": "I4/mmm", "share_of_atoms": 0.04, "formation_energy_eV_per_atom": -0.371, "structure_is_from": "the Materials Project"}], "energy_above_that_mixture_meV_per_atom": 88}, "notes_on_the_results": {"notes": ["Through its 3 S, Ga shares a face with 1 Nb, and corners with 6 Nb. Through its 6 S, Nb1 shares faces with 2 Ga, and edges with 6 Nb. Through its 6 S, Nb2 shares edges with 6 Nb, and corners with 6 Ga.", "The strongest bonds, judged by their lengths, form layers, and the shortest contact between those is Ga–S at 3.47 Å.", "No lower state came from starting with parallel spins."]}, "run_times": {"relaxation_and_ground_state": ["r²SCAN+rVV10 single point, 2 runs (11 atoms): 9 s (196 k-points, light settings) and 14 s (49 k-points, spin-polarised) on 4 vCPUs (AMD EPYC).", "r²SCAN+rVV10 single point, 2 runs (11 atoms, 196 k-points, spin-polarised, light settings): 8 to 9 s each on 16 vCPUs (AMD EPYC).", "r²SCAN+rVV10 relaxation, 2 runs (11 atoms): 13 s (500 k-points, 4 steps) and 14 s (196 k-points, 7 steps) on 16 vCPUs (AMD EPYC).", "r²SCAN+rVV10 single point with band energies (11 atoms, 196 k-points, bands at 151 k-points): 12 s on 16 vCPUs (AMD EPYC).", "Together these used 16 vCPU-minutes."]}}